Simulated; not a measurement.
{"formula": "FeCoGa2", "space_group": "P4/mmm", "property": "magnetic ground state among collinear orders", "method": {"name": "r²SCAN", "program": "dft", "known_error": "On metals of V to Ni other than oxides and halides in our tests, it told rightly whether a magnet has a net moment or is an antiferromagnet in 82 of 96, made strong magnets' net moments 14% too large on average, and gave moments to 13 of 22 that have no magnetic order. Its competing phases and elements may have used any of our builds. Put on one zero, their energies agreed within 0.13 meV per atom in nine of ten, but about one magnetic run in fifty ended in another state."}, "notes": ["The moments are spins alone, and a site's is that within a sphere whose radius is about 0.4 of its atom's shortest bond.", "r²SCAN puts the magnetic metals Cr, Fe and Co too low in energy beside many of their compounds, so one that has been made can seem unstable, most of all where that element is among its competing phases.", "Plain r²SCAN's moments in the antiferromagnetic metals that we tested were about right where the measured ones are large, but 1 to 2 μB too high where those are about 2 μB or less. Plain r²SCAN also gives moments, small or large, to many metals that have no magnetic order."], "caution": "Some of these results are doubtful; see the notes after them.", "values": {"magnetic_order": "antiferromagnetic", "kind_of_order_is_decided_in_this_method": false, "net_moment_μB_per_formula_unit": 0.0, "site_moments_μB": {"Fe": [2.37, -2.37], "Co": [0.87, -0.87]}, "list_of_orders": [{"order": "parallel spins on Fe with Co opposed (0.5 μB on Co)", "energy_meV_per_magnetic_atom": 0}, {"order": "the ground state's order (spins opposed in all of the Fe–Fe pairs at 2.75 Å, none of the Co–Fe pairs at 3.26 Å and none of the Fe–Fe pairs at 6.51 Å)", "energy_meV_per_magnetic_atom": 18.4}, {"order": "spins opposed in none of the Fe–Fe pairs at 2.75 Å, half of the Co–Fe pairs at 3.26 Å and all of the Fe–Fe pairs at 6.51 Å (0.5 μB on Co)", "energy_meV_per_magnetic_atom": 21}]}, "structure": {"cell": {"a": 2.786, "c": 6.301}, "sites": [["Fe", "1a", 0, 0, 0], ["Co", "1b", 0, 0, 0.5], ["Ga", "2h", 0.5, 0.5, 0.2623]], "relaxed_in": "r²SCAN", "starting_structure": "a calculated one from the Alexandria database"}, "ground_state": {"method": "r²SCAN", "program": "dft", "energy_above_hull_meV_per_atom": 93}, "notes_on_the_results": {"notes": ["By their coarse meshes of k-points, the list's energies can be several meV off.", "Learned potentials relaxed some other structures of this formula and put them higher, and DFT didn't calculate them, so one may still be lower.", "The magnetic order is undecided, since the lowest states are too close to rank with confidence. One of them has a net moment of 2.1 μB per formula unit, and the values are for another. Spins are opposed in all of the Co–Co pairs at 2.79 Å and in all of the Fe–Fe pairs at 2.79 Å. The spins form alternating (110) layers, 2.0 Å apart.", "This is the lowest state found from 18 collinear starts. The list's distances and energies, per Fe or Co atom, are from rougher runs with fewer k-points, on the structure relaxed from parallel spins. With the two compared states relaxed and with the full k-points, this state lies 1.4 meV per Fe or Co atom below the state whose large Fe spins are parallel. The list leaves out further states, from +30 up.", "This order ends lower than in the list, after a relaxation that strains the crystal by up to 3.3% and shifts atoms by up to 0.05 Å."]}}